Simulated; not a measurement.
{"film": "amorphous In–Ga oxide (In:Ga = 1:1)", "defect": "one added H", "method": "Plane-wave PAW DFT in VASP 6.6.1, with the potentials In_d, Ga_d_GW, Zn, O and H, at 450 eV, in a periodic amorphous cell of about 72 metal atoms, made self-consistent at the one k-point (¼, ¼, ¼). Each run begins with a rough one in PBEsol, which in a charged cell gives a BRMIX warning, as it starts from neutral atoms. Every run is a single point at a structure that r²SCAN relaxed in our DFT code, in a cell that a learned potential had quenched. A defect's structure is a minimum from a search about one site. It needn't be the lowest there, nor its charge the stable one. The cell has one defect for about 100 O, and a uniform background cancels any charge. Its O are matched to the perfect film's by the least movement, which also names any vacant site, and a distance from the defect is from the nearest of that site and its H. r²SCAN and LAK are meta-GGAs, and HSE06 is a screened hybrid. A quadrupole coupling, as NMR sees it, is C_Q = eQV_zz/h, where V_zz is the largest principal value in size of the electric field gradient at the nucleus, with the atoms at rest and no spin. η is that tensor's asymmetry, from 0 to 1, and near 1 the sign of C_Q means little. Q is 2.85783 for ²H, −25.58 for ¹⁷O, 772 for ¹¹⁵In, 107 for ⁷¹Ga and 122 for ⁶⁷Zn, in mb (Pyykkö, Mol. Phys. 116, 1328, 2018), the last good to 8%. The cores are frozen, so their polarisation is left out. The atoms described are any H, any hydroxyl's O, the nearest metal to any H on metal and, where electrons are trapped, the nearby metal or pair of metals whose spheres gain most s electrons in r²SCAN. Beside an H, those must also match the metals that hold the electrons in our DFT code. If that leaves no O or no metal, the most changed one is added, which is that within 4 Å whose 1s level the defect moves most, up or down. In, Ga and Zn count as bonded to O within 2.65, 2.35 and 2.5 Å, and to H within 2.45, 2.2 and 2.25, and H to O within 1.3.", "film's_making": "The film is modelled by 8 cubic, periodic and stoichiometric cells of 180 atoms, with no surface and no hydrogen of their own. A learned potential cooled each from a melt, at 10 K/ps from 1,900 to 700 K, at no pressure. r²SCAN relaxed the cells to zero pressure, though a cube keeps a shear stress of about 1 GPa, and aged them: it put a vacancy (neutral, and +2) or a proton at each O, or a hydride beside each metal atom, relaxed, undid that and relaxed again, and kept any form that was over 0.04 eV lower with no O–O or metal–metal bond. A wider search can still find lower ones. A sputtered or ALD film isn't made so, and its structure may differ.", "known_errors": "Against PySCF's r²SCAN with all electrons in 11 small molecules, the gradients at In, Ga and Zn were on average 10 to 12% too small with the usual potentials, and 2 to 4% with semicore ones, which free the next s and p shells. With either they were about 4% too small at O, and 3% too large at H. In four cells of amorphous InGaZnO₄, semicore potentials raised In's by 10%, Ga's by 9% and Zn's by 4%. No value here is corrected for that. In five defects' cells with the usual potentials, a cutoff of 600 eV or four k-points moved an element's in r²SCAN by under 1% on average. No larger cell was tried, and no second code has repeated a film.", "lab_check": "Against seven measured couplings of Zn, Ga and O in crystalline oxides and hydroxides, r²SCAN's median miss was 20%, which misses our bar of 15%, LAK's 20% and HSE06's 18%. r²SCAN's were 20 to 26% too small at three Ga, 43% at the one Zn, and up to 17% too large at three O. With semicore potentials, which we tried afterwards, its median miss was 18%. We found none at In or H, or in a film.", "series": "Quadrupole couplings: added H atoms in amorphous In–Ga oxide (In:Ga = 1:1)", "cell": {"name": "cell 5, site 99", "atoms_with_no_defect": "In36 Ga36 O108", "side_Å": 13.21, "film's_density_g/cm³": 6.02}, "charge": "−1", "hydrogen_is": "a hydroxyl", "atoms_within_4_Å_of_the_defect_or_described_below,_by_their_numbers_in_this_cell,_xyz_in_Å": "H 180: 0.00 0.00 0.00; O 163: -0.15 0.00 1.00; O 113: 0.13 0.00 -1.60; Ga 57: -1.68 0.28 -1.51; Ga 69: -1.71 0.99 1.52; In 0: 1.79 0.52 1.72; O 150: -2.08 1.50 -0.21; O 100: -0.36 -2.90 -0.92; O 110: 2.29 -1.91 -0.77; O 139: 2.00 1.98 -1.27; In 22: 0.95 -2.91 0.75; In 26: 0.73 -1.92 -2.40; O 83: 1.83 -1.53 2.09; O 99: -2.77 -1.24 -1.38; In 13: 0.47 2.12 -2.67; O 103: -0.85 2.17 2.65; In 28: 3.18 0.08 -1.58; O 128: 3.54 0.40 0.43; O 94: -1.57 1.50 -2.88; O 93: 2.04 2.62 1.62; O 119: -3.29 0.09 1.93; Ga 55: -1.17 -3.72 2.16", "about_this_form": ["Its H is bonded as at charge +1, and metals nearby trap the two further electrons. Except in Ga-rich films with no In, such forms nearly always lie over their site's form at +1 in HSE06, even with the Fermi level at the conduction edge.", "The film doesn't go back once this defect is undone, so its changes include a lasting rearrangement."], "nuclei": [{"nucleus": "²H of atom 180", "is": "a hydroxyl's H", "neighbours_(and_how_many_O_each_metal_has)": "nearest O at 1.007 and 1.60 Å; its O has Ga at 1.92 Å (4 O), In at 2.14 Å (5 O)", "C_Q_MHz": {"r²SCAN": 0.171, "LAK": 0.168, "HSE06": 0.171}, "η": {"r²SCAN": 0.18, "LAK": 0.19, "HSE06": 0.18}}, {"nucleus": "¹⁷O of atom 163", "is": "a hydroxyl's O", "neighbours_(and_how_many_O_each_metal_has)": "Ga at 1.92 Å (4 O), In at 2.14 Å (5 O); H at 1.007 Å", "from_the_defect_Å": 1.01, "in_the_perfect_film": "Ga at 1.87 Å (4 O), In at 2.09 Å (5 O), In at 2.12 Å (5 O)", "moved_from_there_Å": 0.32, "in_the_perfect_film_in_r²SCAN": {"C_Q_MHz": 6.1, "η": 0.47}, "C_Q_MHz": {"r²SCAN": 5.44, "LAK": 5.28, "HSE06": 5.58}, "η": {"r²SCAN": 0.73, "LAK": 0.83, "HSE06": 0.69}}, {"nucleus": "⁷¹Ga of atom 55", "is": "a metal with a share of the trapped electrons", "neighbours": "O at 1.91, 1.95 and 2.02 Å; nearest metal In at 2.67 Å", "from_the_defect_Å": 4.46, "in_the_perfect_film": "O at 1.84, 1.84, 1.89 and 1.89 Å; nearest metal Ga at 3.12 Å", "moved_from_there_Å": 0.27, "s_electrons_gained_in_r²SCAN": 0.14, "in_the_perfect_film_in_r²SCAN": {"C_Q_MHz": 9.1, "η": 0.45}, "C_Q_MHz": {"r²SCAN": -21.4, "LAK": -23.3, "HSE06": -22.5}, "η": {"r²SCAN": 0.89, "LAK": 0.81, "HSE06": 0.86}}, {"nucleus": "¹¹⁵In of atom 22", "is": "a metal with a share of the trapped electrons", "neighbours": "O at 2.11, 2.12, 2.25 and 2.26 Å; nearest metal Ga at 2.67 Å", "from_the_defect_Å": 3.15, "in_the_perfect_film": "O at 2.05, 2.10, 2.12, 2.16 and 2.17 Å; nearest metal In at 3.09 Å", "moved_from_there_Å": 1.01, "s_electrons_gained_in_r²SCAN": 0.1, "in_the_perfect_film_in_r²SCAN": {"C_Q_MHz": 96, "η": 0.91}, "C_Q_MHz": {"r²SCAN": 337, "LAK": 339, "HSE06": 356}, "η": {"r²SCAN": 0.28, "LAK": 0.33, "HSE06": 0.3}}], "other_atoms_within_4_Å": {"columns": "the atom (and its neighbours), its distance from the defect in Å, C_Q in MHz in the perfect film in r²SCAN, the same here in r²SCAN, LAK and HSE06, and η here in r²SCAN", "rows": ["O 113 (In2Ga) 1.60 5.03 2.78 -2.58 2.96 0.94", "Ga 57 (4 O) 2.28 -26.7 14.5 14.6 14.8 0.48", "Ga 69 (4 O) 2.49 -12.6 19.7 19.9 20.2 0.47", "In 0 (5 O) 2.54 198 221 220 230 0.41", "O 150 (InGa2) 2.57 5.15 4.89 4.54 5.14 0.56", "O 100 (In3, was In2Ga) 3.07 6.20 2.44 2.16 2.57 0.37", "O 110 (In4) 3.08 -2.14 -2.99 -2.79 3.21 0.98", "O 139 (In2Ga) 3.08 5.07 5.75 5.31 6.02 0.46", "In 26 (6 O) 3.16 137 -239 -239 -252 0.55", "O 83 (In2Ga) 3.17 3.65 5.50 5.09 5.72 0.35", "O 99 (Ga3) 3.33 6.33 6.76 6.40 6.94 0.51", "In 13 (5 O) 3.44 139 199 197 211 0.84", "O 103 (InGa2) 3.53 -5.60 5.82 5.55 5.97 0.96", "In 28 (6 O) 3.56 -280 -287 -284 -301 0.87", "O 128 (In3) 3.59 3.80 5.47 5.09 5.69 0.21", "O 94 (InGa2) 3.61 5.30 5.39 5.09 5.59 0.29", "O 93 (InGa2) 3.69 3.96 4.49 4.24 4.65 0.60", "O 119 (InGa2) 3.81 5.70 5.79 5.42 6.03 0.25"]}, "run_times": ["r²SCAN ground state, with core levels and field gradients, in VASP, 2 runs (180 to 181 atoms): 576 to 792 s each on 16 vCPUs (Intel Xeon).", "LAK ground state, with core levels and field gradients, in VASP (181 atoms): 781 s on 16 vCPUs (AMD EPYC).", "HSE06 ground state, with core levels and field gradients, in VASP (181 atoms): 3,948 s on 16 vCPUs (AMD EPYC)."]}